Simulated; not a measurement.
{"formula": "Mn3Cr3Ti2O16", "space_group": "P1", "property": "electric field gradients and quadrupole couplings", "method": {"name": "r²SCAN+U (U = 1.7 eV on Mn, 1 eV on Cr and 1.4 eV on Ti)", "program": "dft", "known_error": "In our tests on 74 crystals, none a known magnet or with a U, 83 quadrupole couplings lay typically 10% from the measured ones, but small ones can be far off, and in four salts with nearly degenerate d orbitals Fe's Mössbauer splittings were mostly 1.6 to 3 times too large."}, "notes": ["The gradients are for atoms at rest. Vzz is the tensor's principal value of largest size. A coupling is the size of eQVzz/h, for the isotope's tabulated quadrupole moment Q (Stone, IAEA, INDC(NDS)-0833, 2021). A site's number counts its element's sites in the structure's order.", "The gradients are those of the magnetic state, whose order, uneven filling of the orbitals or slight distortion can give a site a gradient or an asymmetry that the structure's symmetry forbids. Where it makes a site's atoms differ, the largest is given. An NQR line leaves out the hyperfine field of that order, which would split it.", "The remaining notes are on the crystal's structure and ground state.", "In our tests on oxides, the gap in r²SCAN with a U missed measured ones by 0.5 eV on average, and was about as often too wide as too narrow.", "r²SCAN+U can choose the wrong magnetic order, or give one to a crystal that really has none.", "With a U, an order of the d orbitals can distort a crystal far more than it really does."], "caution": "Some of these results are doubtful; see the notes after them.", "structure": {"cell": {"a": 5.709, "b": 5.716, "c": 8.939, "alpha": 89.47, "beta": 89.54, "gamma": 60.46}, "sites": [["Mn", "1a", 0, 0, 0], ["Mn", "1a", 0.1738, 0.1781, 0.5028], ["Mn", "1a", 0.5077, 0.9976, 0.9989], ["Cr", "1a", 0.1711, 0.6713, 0.4883], ["Cr", "1a", 0.4955, 0.4991, 0.0043], ["Cr", "1a", 0.6747, 0.6781, 0.5102], ["Ti", "1a", 0.0008, 0.4839, 0.2205], ["Ti", "1a", 0.6888, 0.173, 0.7219], ["O", "1a", 0.0064, 0.0061, 0.6116], ["O", "1a", 0.0228, 0.5016, 0.611], ["O", "1a", 0.1731, 0.1594, 0.1128], ["O", "1a", 0.1743, 0.6609, 0.1097], ["O", "1a", 0.2999, 0.3544, 0.3734], ["O", "1a", 0.3335, 0.8383, 0.8966], ["O", "1a", 0.3376, 0.8435, 0.4026], ["O", "1a", 0.3835, 0.3097, 0.8805], ["O", "1a", 0.5128, 0, 0.6107], ["O", "1a", 0.5166, 0.5016, 0.6085], ["O", "1a", 0.6703, 0.6571, 0.1087], ["O", "1a", 0.6747, 0.153, 0.1106], ["O", "1a", 0.8184, 0.8733, 0.8779], ["O", "1a", 0.8211, 0.311, 0.88], ["O", "1a", 0.8642, 0.3557, 0.383], ["O", "1a", 0.8642, 0.7888, 0.3757]], "relaxed_in": "r²SCAN+U (U = 1.7 eV on Mn, 1 eV on Cr and 1.4 eV on Ti)", "starting_structure": "a calculated one from the Materials Project"}, "values": {"sites": {"Mn1": {"Vzz_1e21_V_per_m2": -2.25, "asymmetry": 0.23, "Vzz_axis": "at 61° to its shortest bond (to O)", "isotope": "55Mn", "quadrupole_coupling_size_MHz": 17.9, "highest_NQR_line_MHz": 5.32}, "Mn2": {"Vzz_1e21_V_per_m2": -1.59, "asymmetry": 0.74, "Vzz_axis": "at 39° to its shortest bond (to O)", "isotope": "55Mn", "quadrupole_coupling_size_MHz": 12.7, "highest_NQR_line_MHz": 3.51}, "Mn3": {"Vzz_1e21_V_per_m2": -2.53, "asymmetry": 0.14, "Vzz_axis": "at 65° to its shortest bond (to O)", "isotope": "55Mn", "quadrupole_coupling_size_MHz": 20.2, "highest_NQR_line_MHz": 6.04}, "Cr1": {"Vzz_1e21_V_per_m2": -5.74, "asymmetry": 0.84, "isotope": "53Cr", "quadrupole_coupling_size_MHz": 20.8, "highest_NQR_line_MHz": 11.6}, "Cr2": {"Vzz_1e21_V_per_m2": -7.89, "asymmetry": 0.2, "isotope": "53Cr", "quadrupole_coupling_size_MHz": 28.6, "highest_NQR_line_MHz": 14.4}, "Cr3": {"Vzz_1e21_V_per_m2": -7.02, "asymmetry": 0.39, "isotope": "53Cr", "quadrupole_coupling_size_MHz": 25.4, "highest_NQR_line_MHz": 13.0}, "Ti1": {"Vzz_1e21_V_per_m2": -2.21, "asymmetry": 0.56, "isotope": "49Ti", "quadrupole_coupling_size_MHz": 13.2, "highest_NQR_line_MHz": 2.73}, "Ti2": {"Vzz_1e21_V_per_m2": -2.35, "asymmetry": 0.7, "isotope": "49Ti", "quadrupole_coupling_size_MHz": 14.0, "highest_NQR_line_MHz": 2.84}, "O1": {"Vzz_1e21_V_per_m2": -5.49, "asymmetry": 0.51, "isotope": "17O", "quadrupole_coupling_size_MHz": 3.4, "highest_NQR_line_MHz": 0.975}, "O2": {"Vzz_1e21_V_per_m2": -4.41, "asymmetry": 0.69, "isotope": "17O", "quadrupole_coupling_size_MHz": 2.73, "highest_NQR_line_MHz": 0.759}, "O3": {"Vzz_1e21_V_per_m2": -6.39, "asymmetry": 0.14, "isotope": "17O", "quadrupole_coupling_size_MHz": 3.96, "highest_NQR_line_MHz": 1.18}, "O4": {"Vzz_1e21_V_per_m2": -3.39, "asymmetry": 0.43, "isotope": "17O", "quadrupole_coupling_size_MHz": 2.1, "highest_NQR_line_MHz": 0.608}, "O5": {"Vzz_1e21_V_per_m2": -5.67, "asymmetry": 0.92, "isotope": "17O", "quadrupole_coupling_size_MHz": 3.51, "highest_NQR_line_MHz": 0.94}, "O6": {"Vzz_1e21_V_per_m2": -4.09, "asymmetry": 0.56, "isotope": "17O", "quadrupole_coupling_size_MHz": 2.53, "highest_NQR_line_MHz": 0.719}, "O7": {"Vzz_1e21_V_per_m2": 1.49, "asymmetry": 0.97, "isotope": "17O", "quadrupole_coupling_size_MHz": 0.922, "highest_NQR_line_MHz": 0.245}, "O8": {"Vzz_1e21_V_per_m2": 4.65, "asymmetry": 0.86, "isotope": "17O", "quadrupole_coupling_size_MHz": 2.88, "highest_NQR_line_MHz": 0.78}, "O9": {"Vzz_1e21_V_per_m2": -3.33, "asymmetry": 0.38, "isotope": "17O", "quadrupole_coupling_size_MHz": 2.06, "highest_NQR_line_MHz": 0.602}, "O10": {"Vzz_1e21_V_per_m2": -2.81, "asymmetry": 0.78, "isotope": "17O", "quadrupole_coupling_size_MHz": 1.74, "highest_NQR_line_MHz": 0.477}, "O11": {"Vzz_1e21_V_per_m2": -4.1, "asymmetry": 0.32, "isotope": "17O", "quadrupole_coupling_size_MHz": 2.54, "highest_NQR_line_MHz": 0.747}, "O12": {"Vzz_1e21_V_per_m2": -4.11, "asymmetry": 0.43, "isotope": "17O", "quadrupole_coupling_size_MHz": 2.54, "highest_NQR_line_MHz": 0.738}, "O13": {"Vzz_1e21_V_per_m2": -6.91, "asymmetry": 0.43, "isotope": "17O", "quadrupole_coupling_size_MHz": 4.27, "highest_NQR_line_MHz": 1.24}, "O14": {"Vzz_1e21_V_per_m2": 5.06, "asymmetry": 0.78, "isotope": "17O", "quadrupole_coupling_size_MHz": 3.13, "highest_NQR_line_MHz": 0.86}, "O15": {"Vzz_1e21_V_per_m2": 4.96, "asymmetry": 0.87, "isotope": "17O", "quadrupole_coupling_size_MHz": 3.07, "highest_NQR_line_MHz": 0.83}, "O16": {"Vzz_1e21_V_per_m2": -3.82, "asymmetry": 0.64, "isotope": "17O", "quadrupole_coupling_size_MHz": 2.37, "highest_NQR_line_MHz": 0.664}}}, "ground_state": {"method": "r²SCAN+U", "program": "dft", "energy_above_hull_meV_per_atom": 101, "magnetic_order": "ferromagnetic"}, "notes_on_the_results": {"notes": ["By Löwdin's projections, Mn1's d orbitals hold 4.97 electrons, and dxy + dx²−y² − (dxz + dyz)/2 − dz² is 0.00, with z along the axis of Vzz; Mn2's d orbitals hold 4.98 electrons, and dxy + dx²−y² − (dxz + dyz)/2 − dz² is 0.00, with z along the axis of Vzz; Mn3's d orbitals hold 4.97 electrons, and dxy + dx²−y² − (dxz + dyz)/2 − dz² is 0.00, with z along the axis of Vzz. These counts move charge from anions to cations, so they compare only between sites with like neighbours, and to about 0.03 electron. A positive imbalance makes Vzz more positive, but uneven p orbitals, which aren't counted, often outweigh it.", "Where the asymmetry is near 1, Vzz's sign and axis say little.", "The remaining notes are on the crystal's structure and ground state.", "The crystal's relaxation began in space group Cm with 24 atoms in the primitive cell, and didn't keep that symmetry.", "The electrons with a U may settle in several states, and this is the lowest that a search found in this cell."]}, "run_times": {"this_property": ["r²SCAN+U single point with electric field gradients (24 atoms, 196 k-points, spin-polarised): 2.8 min on 16 vCPUs (AMD EPYC).", "r²SCAN+U single point (24 atoms, 196 k-points, spin-polarised): 3.6 min on 16 vCPUs (AMD EPYC).", "Together these used 1.7 vCPU-hours."]}}